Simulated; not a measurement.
{"kind": "a ferroelectric domain wall's energy and its barrier to moving", "material": "ZrO₂", "phase": "the polar orthorhombic phase (Pca2₁), with its long axis a, its polar and spacer layers of oxygen stacked along b, and its polar axis c. Its non-polar parent is taken as the cubic fluorite", "condition": "a bulk crystal strained across its polar axis, by 0% along a and +3% along b, with c relaxed, as in a film", "wall": "180° wall on (100), with the tetragonal pattern kept and the polar layers in register", "domains": "B is A under the operation (−a,b,−c) about a cation's site of the cubic fluorite. The tetragonal pattern is the oxygen columns' alternating shift along a.", "route": "As the wall moves, each oxygen stays within its own tetrahedron of cations.", "method": "Plane-wave PAW DFT at 0 K, with no applied field and no zero-point energy, in our DFT code, whose builds are named with the runs below. The main method is r²SCAN+rVV10, on whose forces the structures were relaxed. The periodic cell has 120 sites and two walls, and is 53 Å long. Its first two vectors are the single domain's, and its third was free, under that domain's own stress, so that the energies are enthalpies. The two domains were joined at a plane and relaxed, from 1 start. The learned potential PET-MAD then relaxed 15 shaken or shifted copies of one wall, and found no other low form that passed our tests. The step is a climbing elastic band of 9 images, on which one wall moves by 2.64 Å to its next like place, everywhere at once. PET-MAD relaxed 6 starting paths, and DFT 1 of them, with steps that the potential proposed. For those starts and steps, a rough term for long-range electric fields was added to the potential. All that was done again in r²SCAN and PBEsol, each from its own relaxed crystal. The values in LDA and HSE06 are single points on the main method's structures, stretched to each one's own lattice, which tend to agree better than separate relaxations would. Our DFT code's energies are on a 4×4×1 k-mesh through Γ, where the relaxations had it shifted, at a cutoff of 540 eV (510 in HSE06). Its search for lower electronic states was on for each of those points, which were closed shells, without spin. A real wall moves far more easily, by small nuclei and with the help of heat.", "numerical_checks": "In a few early wurtzites and PbTiO₃, VASP's wall energies and barriers on the same structures lay within 3% of these. In 19 walls a search three times as wide changed no energy by over 0.1%, and lowered no barrier by over 3.4 mJ/m² (7%). In short cells of 17 wurtzites and PbTiO₃ the RPA's wall energies lay 3 to 14% over r²SCAN's, and its barriers within 9%. In AgI, CuI and CuBr its energies were 25 to 290% higher, and its barriers up to 41%. In nine fluorites its energies lay within 3%, but for the Pbca wall's, which were about 10 mJ/m² (35 to 71%) lower, and its barriers were up to 54% higher. In longer cells GaN's values moved by under 1%, and the energy and barrier of PbTiO₃'s 90° wall by 1.5 and 11%.", "series": ["The 180° wall on (100), with the tetragonal pattern kept and the polar layers in register, moving so that each oxygen stays within its own tetrahedron of cations, in bulk ZrO₂ that is strained across its polar axis, changing the strain along b"], "lab_check": "No measured wall energy, barrier or binding energy was found for HfO₂ or ZrO₂, so these values are unchecked. Of the first twelve 180° walls calculated in Hf₀.₅Zr₀.₅O₂, the main method's lowest is the one that is locally Pbca, which is the one that has been imaged (PMC8814215). That is a weak test, since earlier calculations agree. A preprint's line scans find more La at two of HfO₂'s walls than in the domains (arXiv:2603.15041), and our mark, set beforehand, was that La paired with a vacancy binds by over 0.05 eV at more than half of the walls. It does so at four of the six that were calculated, one of them by only 0.07 eV, and the other two give no binding, since the vacancy hops. That too is weak, as it tests only a sign, and our rule for telling a hop was settled after those runs.", "wall_energy_mJ_per_m2": {"r²SCAN+rVV10": 160.9, "r²SCAN": 135.5, "PBEsol": 141.1, "LDA": 167.8, "HSE06": 115.9}, "barrier_to_one_step_mJ_per_m2": {"r²SCAN+rVV10": 75.6, "r²SCAN": 80.0, "PBEsol": 84.4, "LDA": 87.8, "HSE06": 89.8}, "agreement": "The methods agree on the sign of the wall's energy, and span 31% of the largest value. The methods agree on the sign of the barrier, and span 16% of the largest value.", "frame": "The wall lies in the xy plane, with the domain A above it and B below, and a step moves it upwards, so that B grows. From the non-polar parent, A's cations are shifted against its anions towards +x, and B's towards −x, and at a 90° wall both towards +z as well. A row is a line of atoms along x.", "in_r²SCAN+rVV10": {"single_domain": {"lattice_Å": {"a": 5.271, "b": 5.212, "c": 5.033}, "tensile_stress_GPa": {"a": 2.9, "b": 10.5, "c": 0.0}, "change_of_polarisation_as_the_wall_passes_by_Berry_phases_µC_per_cm2": 97.5}, "expansion_across_the_wall_pm": 4, "offset_of_A's_cation_lattice_from_B's_along_x_and_y_pm": [37, 35], "rows_across_the_wall": {"columns": "element, height above the wall (Å), shift along x (Å) from the middle of its four cations in the cubic parent", "rows": ["O -7.9 0.521", "O -7.9 0.016", "O -5.3 0.500", "O -5.3 0.014", "O -2.6 0.412", "O -2.6 0.019", "O 0.0 0.000", "O 0.0 0.000", "O 2.7 -0.412", "O 2.7 -0.020", "O 5.3 -0.500", "O 5.3 -0.014", "O 7.9 -0.522", "O 7.9 -0.017"]}, "bonds_and_charges": {"about": "An ion's neighbours are the counter-ions within 1.27 times the mean of its three shortest bonds.", "in_a_domain": {"O": {"least_and_most_Bader_charge": [-1.35, -1.34]}, "Zr": {"ions_by_number_of_neighbours": {"7": 4}, "shortest_mean_longest_bond_Å": [2.062, 2.175, 2.284], "least_and_most_Bader_charge": [2.69, 2.69]}}, "within_2.9_Å_of_the_wall": {"O": {"least_and_most_Bader_charge": [-1.36, -1.34]}, "Zr": {"ions_by_number_of_neighbours": {"7": 4}, "shortest_mean_longest_bond_Å": [2.049, 2.172, 2.363], "least_and_most_Bader_charge": [2.69, 2.7]}}, "the_same_at_the_top_of_the_step": {"Zr": {"ions_by_number_of_neighbours": {"6": 1, "7": 4, "8": 1}, "shortest_mean_longest_bond_Å": [2.046, 2.186, 2.432], "least_and_most_Bader_charge": [2.68, 2.7]}, "O": {"least_and_most_Bader_charge": [-1.35, -1.33]}}}, "step": {"wall's_area_in_the_cell_Å2": 26.2, "images'_energies_meV": [0, 5, 21, 59, 105, 124, 107, 63, 24, 6, 0], "share_of_the_step's_dipole_by_formal_charges": [0.0, 0.03, 0.07, 0.16, 0.31, 0.51, 0.68, 0.83, 0.93, 0.96, 1.0], "furthest_move": "O, by 0.74 Å", "field_that_would_tilt_every_image_below_the_start_to_first_order_MV_per_cm": 8.5}}, "in_r²SCAN": {"lattice_Å": {"a": 5.286, "b": 5.224, "c": 5.048}, "tensile_stress_GPa": {"a": 2.6, "b": 10.4, "c": 0.0}, "change_of_polarisation_as_the_wall_passes_by_Berry_phases_µC_per_cm2": 92.8}, "in_PBEsol": {"lattice_Å": {"a": 5.256, "b": 5.202, "c": 5.019}, "tensile_stress_GPa": {"a": 2.8, "b": 10.1, "c": 0.0}, "change_of_polarisation_as_the_wall_passes_by_Berry_phases_µC_per_cm2": 99.2}, "band_edges": {"about": "On the k-mesh, with the potentials lined up in the middles of the domains.", "r²SCAN+rVV10": {"gap_of_a_single_domain_eV": 4.311, "gap_of_the_cell_with_walls_eV": 4.251, "shifts_of_its_valence_and_conduction_edges_eV": [0.0, -0.06]}, "HSE06": {"gap_of_a_single_domain_eV": 5.444, "gap_of_the_cell_with_walls_eV": 5.392, "shifts_of_its_valence_and_conduction_edges_eV": [0.0, -0.05]}}, "structure_in_r²SCAN+rVV10": {"about": "The atoms within 5.5 Å of the plane where the domains were joined, in Å.", "cell": [[5.033, 0.0, 0.0], [0.0, 5.212, 0.0], [0.0, 0.001, 52.796]], "atoms": ["O 1.084 3.893 -5.421", "O 3.602 3.886 -5.135", "O 1.564 1.450 -4.720", "Zr -0.182 2.488 -4.103", "Zr 2.323 -0.236 -3.823", "O 1.092 3.596 -2.791", "O 3.616 3.551 -2.482", "O 1.455 0.893 -2.130", "O 4.040 0.813 -3.212", "Zr -0.159 -0.272 -1.472", "Zr 2.325 2.504 -1.172", "O 1.253 4.010 -0.158", "O 3.778 3.809 0.160", "O 1.310 1.495 0.496", "O 3.722 1.112 -0.494", "Zr 0.157 2.878 1.474", "Zr 2.706 0.102 1.174", "O 1.415 4.267 2.484", "O 3.938 4.222 2.793", "O 0.991 1.793 3.213", "O 3.576 1.712 2.132", "Zr 0.181 0.117 4.105", "Zr 2.708 2.841 3.825", "O 1.429 3.931 5.137", "O 3.947 3.925 5.423", "O 3.467 1.156 4.721"]}, "run_times": ["r²SCAN+rVV10 relaxation of the unit cell in our DFT code, with starts or steps proposed by the learned potential PET-MAD, and its Berry phases, 2 runs (12 atoms): 42 to 62 s each on 8 vCPUs (AMD EPYC).", "r²SCAN+rVV10 relaxations and elastic bands of a clean wall in our DFT code, with starts or steps proposed by the learned potential PET-MAD and a rough term for long-range fields (120 atoms): 3,241 s on 16 vCPUs (AMD EPYC).", "r²SCAN+rVV10 single points in our DFT code, with a search for lower electronic states (120 atoms): 1,433 s on 16 vCPUs (Intel Xeon).", "LDA relaxation of the unit cell in our DFT code, with starts or steps proposed by the learned potential PET-MAD, and its Berry phases, 2 runs (12 atoms): 42 to 99 s each on 8 vCPUs (AMD EPYC, AMD EPYC 9755).", "LDA single points in our DFT code, with a search for lower electronic states (120 atoms): 119 s on 16 vCPUs (AMD EPYC).", "HSE06 relaxation of the unit cell in our DFT code, with starts or steps proposed by the learned potential PET-MAD, 2 runs (12 atoms): 51 to 73 s each on 8 vCPUs (AMD EPYC).", "HSE06 single points in our DFT code, with a search for lower electronic states (120 atoms): 3,299 s on 32 vCPUs (Intel Xeon).", "r²SCAN relaxation of the unit cell in our DFT code, with starts or steps proposed by the learned potential PET-MAD, and its Berry phases, 2 runs (12 atoms): 49 to 106 s each on 8 vCPUs (AMD EPYC, Intel Xeon).", "r²SCAN relaxations and elastic bands of a clean wall in our DFT code, with starts or steps proposed by the learned potential PET-MAD and a rough term for long-range fields (120 atoms): 1,974 s on 16 vCPUs (AMD EPYC).", "r²SCAN single points in our DFT code, with a search for lower electronic states (120 atoms): 1,551 s on 16 vCPUs (Intel Xeon).", "PBEsol relaxation of the unit cell in our DFT code, with starts or steps proposed by the learned potential PET-MAD, and its Berry phases, 2 runs (12 atoms): 51 to 66 s each on 8 vCPUs (AMD EPYC).", "PBEsol relaxations and elastic bands of a clean wall in our DFT code, with starts or steps proposed by the learned potential PET-MAD and a rough term for long-range fields (120 atoms): 3,121 s on 16 vCPUs (AMD EPYC).", "PBEsol elastic band in our DFT code, repeated with more images, with starts or steps proposed by the learned potential PET-MAD (120 atoms): 1,592 s on 16 vCPUs (AMD EPYC).", "PBEsol single points in our DFT code, with a search for lower electronic states (120 atoms): 135 s on 16 vCPUs (AMD EPYC)."]}